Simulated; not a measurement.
{"formula": "DyBe13", "space_group": "Fm-3c", "property": "relaxed structure and formation energy", "method": {"name": "r²SCAN", "program": "our DFT code", "known_error": "On compounds of trivalent lanthanides with 4f in the core in our tests, it missed measured volumes by 1.5% and five formation enthalpies by 0.1 eV per atom on average. Its competing phases and elements may have used one too. Put on one zero, their energies agreed within 0.13 meV per atom in nine of ten, but about one magnetic run in fifty ended in another state."}, "notes": ["A learned potential took the relaxation's first steps, and DFT finished it. No distortion of lower symmetry was looked for, except any that an order of spins or orbitals brings, so the crystal may be unstable against one.", "The hull is built from a list of measured and predicted phases of these elements, in the same method. Most of those were relaxed by a learned potential and then loosely by DFT, which in a few left the potential's cell as it was.", "The states at the Fermi level are averaged over about 0.1 eV.", "A label such as Be1 counts that element's sites, in the structure's order.", "The formation energy is relative to hcp Dy (taken without spin, though weak 5d moments would lower it by about 20 meV per atom) and hcp Be.", "Our list of phases has no other structure of this formula, so none was compared.", "Dy is calculated as trivalent, with its 4f electrons held in the core, so their moment and levels are left out. Its PAW file is pslibrary's, regenerated with an added f projector that was set by agreement with VASP.", "Holding 4f in the core leaves false steps in formation energy from one lanthanide to the next. The energy above the hull mostly cancels these steps. A frozen 4f shell overstates the lanthanides' contraction. In our r²SCAN tests against measured cells, insulators' volumes were typically 2% too large with Pr or Nd and 1 to 2% too small with Dy to Tm, against 0.5% too large with Y, La or Lu."], "structure": {"cell": {"a": 10.178}, "sites": [["Dy", "8a", 0.25, 0.25, 0.25], ["Be", "8b", 0, 0, 0], ["Be", "96i", 0, 0.114, 0.1765]], "relaxed_in": "r²SCAN", "before_relaxation": {"source": "a calculated one from the Materials Project", "space_group": "Fm-3c", "cell": {"a": 10.2}, "sites": [["Dy", "8a", 0.25, 0.25, 0.25], ["Be", "8b", 0, 0, 0], ["Be", "96i", 0, 0.1137, 0.1762]]}}, "values": {"formation_energy_eV_per_atom": -0.202, "energy_above_hull_meV_per_atom": 0, "band_gap_eV": 0.0, "states_at_fermi_level_per_eV_per_atom": 0.17, "unenhanced_sommerfeld_coefficient_mJ_per_K2_per_mol_of_atoms": 0.41, "density_g_per_cm3": 3.52, "volume_Å3_per_atom": 9.41, "magnetic_order_without_4f_moments": "none", "dimensions_of_bonding": 3, "is_polar": false, "nearest_neighbours_Å": {"Be–Be": 2.14, "Dy–Be": 2.99}, "neighbours": {"Dy": "24 Be at 2.99 Å", "Be1": "12 Be at 2.14 Å [icosahedron]", "Be2": "10 Be at 2.14 to 2.32 Å and 2 Dy at 2.99 Å"}, "lowest_mixture_of_other_formulas": [{"formula": "Dy2Be17", "space_group": "R-3m", "share_of_atoms": 0.679, "formation_energy_eV_per_atom": -0.149, "structure_is_by_analogy": true}, {"formula": "Be", "share_of_atoms": 0.321}], "energy_above_that_mixture_meV_per_atom": -100}, "measured": ["The measured magnetic order is antiferromagnetic, helical, with k = (0, 0, 1/3) (quoted by Shimizu et al., arXiv:2406.16127, 2024). The calculation holds the 4f electrons of Dy in the core, and so leaves out their moments.", "A real order can be non-collinear, or repeat over a longer distance than any of the few arrangements that are calculated.", "Measured: density 3.459 g/cm³ (X-ray density)."], "notes_on_the_results": {"notes": ["The relaxed crystal is itself among the listed phases, one from the Materials Project, and the Materials Project or the COD lists a sample in its space group.", "No moments survive from a start with parallel spins."]}, "run_times": {"relaxation_and_ground_state": ["The learned potential PET-OMat, first guess at the structure, which DFT may not use (28 atoms): 10 s on 4 vCPUs (Intel Xeon).", "Our DFT code, r²SCAN single point, 4 runs (28 atoms): from 8 s (5×5×5 k-mesh, light settings) to 24 s (4×4×4 k-mesh, spin-polarised) on 4 vCPUs, summing to 58 s.", "Our DFT code, r²SCAN relaxation (28 atoms, 6×6×6 k-mesh, 6 steps): 9 s on 16 vCPUs (AMD EPYC).", "Our DFT code, r²SCAN single point with band energies (28 atoms, 6×6×6 k-mesh, bands at 47 k-points): 7 s on 16 vCPUs (AMD EPYC).", "Together these used 8.8 vCPU-minutes."]}}